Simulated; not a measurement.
{"formula": "CaYPd4Ge2", "space_group": "P-6m2", "property": "plasma frequency and Fermi velocity", "method": {"name": "r²SCAN", "program": "The DFT code and BoltzTraP2 26.3.1", "known_error": "In our tests on 28 metals, its plasma frequencies missed the measured ones by 13% in the median and were mostly too high, most of all in the magnets Fe and FeSn, at 1.7 and 2.6 times the measured."}, "notes": ["BoltzTraP2 interpolated the bands from 288 irreducible k-points. The sums over the Fermi surface are at 300 K, without spin–orbit coupling. The plasma frequency is Drude's, unscreened. All electrons are taken to have one mean free path λ, which isn't calculated. Correlations that make electrons heavier are left out."], "values": {"plasma_frequency_eV": 5.54, "rms_fermi_velocity_1e5_m_per_s": 6.72, "resistivity_times_mean_free_path_1e-16_ohm_m2": 11.3, "lowest_plasma_frequency_eV": 4.21, "highest_plasma_frequency_eV": 6.1, "resistivity_times_mean_free_path_along_best_axis_1e-16_ohm_m2": 9.44, "resistivity_times_mean_free_path_along_worst_axis_1e-16_ohm_m2": 18.6}, "structure": {"cell": {"a": 4.346, "c": 9.204}, "sites": [["Ca", "1a", 0, 0, 0], ["Y", "1d", "1/3", "2/3", 0.5], ["Pd", "2g", 0, 0, 0.3303], ["Pd", "2h", "1/3", "2/3", 0.1831], ["Ge", "2i", "2/3", "1/3", 0.2525]], "relaxed_in": "r²SCAN", "starting_structure": "a calculated one from the Open Quantum Materials Database"}, "ground_state": {"method": "r²SCAN", "program": "dft", "energy_above_hull_meV_per_atom": 87, "magnetic_order": "none"}, "notes_on_the_results": {"notes": ["The plasma frequency is 6.10 eV in the ab plane and 4.21 along c, with a root mean square of 5.54. On their own k-mesh, these sums have 0.49 states per eV and atom at the Fermi level.", "The resistivity times λ is 9.44 × 10⁻¹⁶ Ω m² in the ab plane and 18.6 along c, with a harmonic mean of 11.3."]}, "run_times": {"this_property": ["r²SCAN single point with band energies, 2 runs (8 atoms, 405 k-points): 27 s (bands at 48 k-points) and 66 s (bands at 108 k-points) on 4 vCPUs (Intel Xeon).", "r²SCAN single point with band energies, 3 runs (8 atoms, 405 k-points): from 15 s to 36 s (both of those: bands at 320 k-points) on 16 vCPUs, summing to 75 s.", "BoltzTraP2, band interpolation and Boltzmann transport, 3 runs (8 atoms): from 16 s (5 bands, 48 irreducible k-points) to 19 s (6 bands, 108 irreducible k-points) on 4 vCPUs (AMD EPYC), summing to 53 s.", "Together these used 30 vCPU-minutes."]}}